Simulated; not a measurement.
{"formula": "Fr2PbF6", "space_group": "P-3m1", "property": "relaxed structure and formation energy", "method": {"name": "r²SCAN", "program": "dft", "known_error": "On oxides and halides in our tests, it missed measured formation enthalpies by 0.07 eV per atom and volumes by 1% on average."}, "notes": ["A learned potential took the relaxation's first steps, and DFT finished it. No distortion of lower symmetry was looked for, except any that an order of spins or orbitals brings, so the crystal may be unstable against one.", "The values with spin–orbit coupling rest on a further run, with no atom moved. All the others leave it out. In our tests on four compounds of Pb, formation energies lay 0.12 eV per atom below measured enthalpies on average without the coupling, and 0.03 below with it.", "The hull is built from a list of measured and predicted phases of these elements, in the same method. Most of those were relaxed by a learned potential and then loosely by DFT, which in a few left the potential's cell as it was.", "The formation energy is relative to bcc Fr (a calculated form, as the solid has never been made), fcc Pb and F₂ molecules.", "Rough estimates, from structures that learned potentials relaxed, put some other structures of this formula higher, and DFT didn't calculate them.", "Nearly all the compounds of Fr from which the hull is built are copies of like elements' compounds, so a missing competing phase is likelier than usual.", "Francium has no stable isotope, so this crystal is radioactive.", "The gap of a halide in r²SCAN is typically 25 to 35% too narrow, by our tests.", "With spin–orbit coupling a gap in r²SCAN is usually too narrow, so it needn't be nearer the real one than the gap without."], "values": {"formation_energy_eV_per_atom": -2.618, "energy_above_hull_meV_per_atom": 0, "band_gap_eV": 4.39, "gap_is_direct": false, "least_direct_gap_eV": 4.42, "density_g_per_cm3": 6.73, "volume_Å3_per_atom": 21.02, "magnetic_order": "none", "formation_energy_with_spin_orbit_eV_per_atom": -2.586, "band_gap_with_spin_orbit_eV": 4.11, "least_direct_gap_with_spin_orbit_eV": 4.11, "dimensions_of_bonding": 3, "is_polar": false, "nearest_neighbours_Å": {"Pb–F": 2.08, "Fr–F": 3.18}, "neighbours": {"Fr": "12 F (3 at 3.18, 6 at 3.30 and 3 at 3.34 Å) [FrF₁₂ anticuboctahedron]", "Pb": "6 F at 2.08 Å [PbF₆ octahedron, angles 87 to 93°]", "F": "1 Pb at 2.08 Å and 4 Fr (1 at 3.18, 2 at 3.30 and 1 at 3.34 Å)"}, "lowest_mixture_of_other_formulas": [{"formula": "Fr3PbF7", "space_group": "P4/mbm", "share_of_atoms": 0.611, "formation_energy_eV_per_atom": -2.637, "structure_is_by_analogy": true}, {"formula": "FrPbF5", "space_group": "C2/c", "share_of_atoms": 0.389, "formation_energy_eV_per_atom": -2.396, "structure_is_by_analogy": true}], "energy_above_that_mixture_meV_per_atom": -75}, "structure": {"cell": {"a": 6.55, "c": 5.093}, "sites": [["Fr", "2d", "1/3", "2/3", 0.2976], ["Pb", "1a", 0, 0, 0], ["F", "6i", 0.1539, 0.8461, 0.7774]], "relaxed_in": "r²SCAN", "before_relaxation": {"source": "a guess, made by putting other elements into another crystal's structure, with its cell estimated from like compounds, by learned potentials and a fit to DFT's volumes", "space_group": "P-3m1", "cell": {"a": 6.518, "c": 5.154}, "sites": [["Fr", "2d", "1/3", "2/3", 0.2985], ["Pb", "1a", 0, 0, 0], ["F", "6i", 0.1576, 0.8424, 0.7757]]}}, "notes_on_the_results": {"notes": ["The relaxed crystal is itself among the listed phases, one built by analogy with a form of Cs₂SnF₆.", "No moments survive from a start with parallel spins.", "The band gap is indirect, from M to Γ. The least direct gap lies at Γ."]}, "run_times": {"relaxation_and_ground_state": ["The learned potential PET-MAD, first guess at the structure, which DFT may not use (9 atoms): 18 s on 4 vCPUs (AMD EPYC).", "r²SCAN single point, 3 runs (9 atoms): from 3 s (36 k-points) to 28 s (60 k-points, spin-polarised) on 4 vCPUs, summing to 36 s.", "r²SCAN relaxation (9 atoms, 60 k-points, 8 steps): 63 s on 4 vCPUs (Intel Xeon).", "r²SCAN single point with band energies, 2 runs (9 atoms, 60 k-points): 4 s (bands at 9 k-points) and 20 s (bands at 52 k-points) on 4 vCPUs.", "r²SCAN+SOC single point with band energies (9 atoms, 36 k-points, bands at 10 k-points): 26 s on 4 vCPUs (AMD EPYC).", "r²SCAN+SOC single point with band energies (9 atoms, 36 k-points, with a search for the band edges over many further k-points): 29 s on 16 vCPUs (AMD EPYC).", "Together these used 19 vCPU-minutes."]}}